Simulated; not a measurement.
{"formula": "PuCl6", "space_group": "R-3", "property": "electric field gradients and quadrupole couplings", "method": {"name": "r²SCAN+rVV10", "program": "dft", "known_error": "In our tests on 74 crystals, none a known magnet or with a U, 83 quadrupole couplings lay typically 10% from the measured ones, but small ones can be far off, and in four salts with nearly degenerate d orbitals Fe's Mössbauer splittings were mostly 1.6 to 3 times too large."}, "notes": ["The gradients are for atoms at rest. Vzz is the tensor's principal value of largest size. A coupling is the size of eQVzz/h, for the isotope's tabulated quadrupole moment Q (Stone, IAEA, INDC(NDS)-0833, 2021).", "Spin–orbit coupling is left out, which can move the gradients at and beside Pu. In our tests it moved some heavy elements' by next to nothing, and Bi's in Bi₂Se₃ by over half.", "The gradients are those of the magnetic state, whose order, uneven filling of the orbitals or slight distortion can give a site a gradient or an asymmetry that the structure's symmetry forbids. Where it makes a site's atoms differ, the largest is given. An NQR line leaves out the hyperfine field of that order, which would split it.", "The remaining notes are on the crystal's structure and ground state.", "A partly filled 5f shell has several states in r²SCAN, and a calculation can end in one that is up to 0.1 eV per atom above the lowest, with another gap and another ranking of the magnetic orders.", "r²SCAN puts the filled 5f levels of plutonium too high and the empty ones too low, so the real gap may be much wider than r²SCAN's, as it was by 1.5 to 2 eV in our tests of three dioxides.", "With spin–orbit coupling a gap in r²SCAN+rVV10 is usually too narrow, so it needn't be nearer the real one than the gap without.", "r²SCAN+rVV10 can choose the wrong magnetic order, or give one to a crystal that really has none."], "caution": "The crystal's structure or ground state is in some doubt; see the notes after the results.", "values": {"sites": {"Pu": {"Vzz_1e21_V_per_m2": null}, "Cl": {"Vzz_1e21_V_per_m2": 9.23, "asymmetry": 0.39, "Vzz_axis": "towards a neighbouring Pu", "isotope": "35Cl", "quadrupole_coupling_size_MHz": 18.2, "highest_NQR_line_MHz": 9.34}}}, "structure": {"cell": {"a": 6.248, "c": 17.337}, "sites": [["Pu", "3a", 0, 0, 0], ["Cl", "18f", -0.0047, 0.3163, 0.9175]], "relaxed_in": "r²SCAN+rVV10", "starting_structure": "a calculated one, made by putting other elements into a structure from the Materials Project or the Crystallography Open Database and relaxing it with the learned potential PET-OMat"}, "ground_state": {"method": "r²SCAN+rVV10", "program": "dft", "energy_above_hull_meV_per_atom": 157, "magnetic_order": "ferromagnetic", "kind_of_order_is_decided_in_this_method": false}, "notes_on_the_results": {"notes": ["In 10²¹ V/m², Vzz comes out as +4.52 (asymmetry 0.00) at Pu. That isn't given as a value, since the f shell may be partly filled, and this calculation can't be relied on for which of its orbitals are filled.", "By Löwdin's projections, Cl's p orbital along the axis of Vzz holds 1.60 electrons, and the two across it 1.76 each on average. These counts move charge from anions to cations, so they compare only between sites with like neighbours, and to about 0.03 electron. In our tests an imbalance of under 0.2 electron followed the gradient poorly.", "The remaining notes are on the crystal's structure and ground state.", "The ground state's moments on plutonium are the spins alone, without the orbital moments that spin–orbit coupling brings. The real moments on plutonium, and their order, may be quite different, or they may vanish.", "The magnetic order is undecided, since the lowest states are too close to rank with confidence.", "The gap depends on the order: in r²SCAN+rVV10 and on the same k-points, another state, with opposed spins and no net moment, has a gap that is 0.08 eV wider."]}, "run_times": {"this_property": ["r²SCAN+rVV10 single point with electric field gradients (7 atoms, 6×6×6 k-mesh, spin-polarised): 27 s on 16 vCPUs (Intel Xeon).", "r²SCAN+rVV10 single point (7 atoms, 6×6×6 k-mesh, spin-polarised): 26 s on 16 vCPUs (Intel Xeon).", "Together these used 14 vCPU-minutes."]}}